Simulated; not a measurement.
{"step": "Al(C2H5)2* → Al(C2H5)* + C2H5*", "face": "θ-CuAl₂(101)", "about": "Part of a network of reactions for the thermal atomic layer deposition of CuAl2 on itself. The slab was cut from the crystal at rev-vdW-DF2's lattice (a = 6.044, c = 4.870 Å), and is 6.3 Å thick, with its lowest 42% of atoms held and Al and Cu outermost. In rev-vdW-DF2 its surface energy is 20% above that of the lowest face that was tried, (001), at chemical potentials midway between those of the film's equilibria with its two neighbouring solids. In rev-vdW-DF2's tests of this slab with Cl, CO and an adatom, a finer k-mesh than the energies' moved an energy of adsorption by up to 0.03 eV (2.5%), a wider cell (where the site was the same) by 0.01 eV (1.1%), and more held layers by 0.11 eV (10.4%), where the percentages are of those energies' mean size. By rev-vdW-DF2's static energies this ending would take up more Al even at the film's Al-poor limit, so a lone fragment here binds to a face that would probably be partly covered. The film is taken to be this form of the crystal, though it may grow in another, or be amorphous.", "method": "Plane-wave PAW DFT in our DFT code. rev-vdW-DF2 made the structures and vibrations, from starts that learned potentials proposed, and r²SCAN+rVV10, optB88-vdW and RPBE are single points on those structures. optB88-vdW is close kin to rev-vdW-DF2, so their agreement shows little, and RPBE has no dispersion, so it binds large fragments too weakly. A star marks what is adsorbed. Each fragment is alone in its cell on a clean face, where a film that grows is crowded and rough. Energies are electronic, with no zero-point energy unless they say so. The slab is Al48Cu24, with its lowest 30 atoms held, in a cell of 1.41 nm² by 25 Å, with a dipole correction. Its k-mesh is 2×2 shifted for structures and 3×3 shifted for energies, which are extrapolated from a Gaussian smearing of 0.2 eV. Each energy had a search for lower electronic states. rev-vdW-DF2's also tested for a magnet, and the other methods have spin only where it found one. Wavenumbers are with the slab held still, so by the reduced mass the stretch of a bond to one of its atoms is too low, by up to about half where that atom is much the lighter. Reactants and products are each at their lowest found, and apart, from runs that aren't among those timed here. Atoms count as bonded within 1.22 times the sum of their covalent radii plus 0.1 Å, and hollows of different stacking aren't told apart.", "search": "The learned potential PET-MAD began 18 scans and 40 guesses with the bonds half made, and refined the lowest, which it also tried at 24 other places. Another learned potential climbed from 32 copies of the lowest tops. DFT tried 3 of the lowest paths, and a lower one may exist. Moves between sites and conformers are taken to be faster than the step. One calculator jumped between all these structures, which is the likely cause of any warning on its trajectory's energy.", "known_errors": ["Against 15 barriers of small molecules on Ru, Rh, Ir and NiAl, derived from measurements (three are those of functionals that match molecular beams, one of them RPBE), the mean absolute error was 0.41 eV (46% of the mean size) in rev-vdW-DF2, 0.50 (55%) in r²SCAN+rVV10, 0.35 (39%) in optB88-vdW and 0.16 (18%) in RPBE. On average rev-vdW-DF2 put the 7 from the gas 0.56 eV (77%) too low, the 5 splittings on the surface 0.29 eV (31%) too low and the 3 recombinations 0.28 eV (22%) too high. In rev-vdW-DF2, 29 differences between them of over 0.2 eV (0.87 on average) were 58% off, and 86% had the right sign. So rev-vdW-DF2 missed our pass mark (0.2 eV and 25%, with differences under 50% off and 85% right in sign). RPBE met it. Trends between faces are barely tested. No measured case had a halogen, a precursor or a large ligand, or was on Mo or a silicide.", "In all 26 whole reactions that were checked against tabulated enthalpies (of metal halides, carbonyls and RuO₄), all four methods put the way from the gaseous precursor to the film too far uphill, by a mean 1.6 to 1.9 eV a molecule (47% to 57% of the mean size). Their spread doesn't show this error, and how it's shared among the steps is unknown.", "A random 162 steps were searched again on PET-MAD alone, about three times as hard and from another seed. In rev-vdW-DF2 its top was over 0.1 eV lower (about 14% of a typical barrier) in 24, and that much higher in 11. Only 10 of the lower ones were converged saddles that lead to the products, and those were at most 0.5 eV lower.", "As a test of the program alone, VASP made r²SCAN+rVV10 single points on the same structures for 1099 steps of smaller fragments without spin. Its barriers differed from our DFT code's by a mean 0.004 eV (0.6% of their mean size), and by at most 0.03."], "outcome": "The top is a saddle that was converged on DFT's forces, with a negative curvature along its mode. DFT relaxations from its two sides gave the structures before and after it. Those could stop at 0.05 eV/Å, so either may be a shelf and no true minimum.", "top_above_the_reactants_eV": {"rev-vdW-DF2": 0.4, "r²SCAN+rVV10": 0.22, "optB88-vdW": 0.47, "RPBE": 0.55, "range": "0.33 eV, 80% of their mean size (0.25 eV without RPBE)"}, "reaction_energy_eV": {"rev-vdW-DF2": -0.14, "r²SCAN+rVV10": -0.34, "optB88-vdW": -0.02, "RPBE": -0.2, "range": "0.32 eV, 183% of their mean size (0.32 eV without RPBE)", "signs": "too near zero to tell"}, "rates": {"about": "By transition-state theory, at kT/h over the highest in free energy of the top and the two sides, with no tunnelling, diffusion or count of equivalent paths. Where two fragments meet, a constant is per site, and is to be multiplied by both coverages. The adsorbate's atoms vibrate harmonically on a rigid slab, with imaginary modes and those under 50 cm⁻¹ raised to that, which understates the entropy of what is loosely bound.", "°C": [200, 300, 400], "forward": {"rev-vdW-DF2_zero_point_change_to_the_top_eV": -0.02, "rev-vdW-DF2_prefactor_over_the_top_at_300_°C_per_s": "7.2e+11", "log10_rate_constant_per_s": {"rev-vdW-DF2": [7.8, 8.5, 9.0], "r²SCAN+rVV10": [9.7, 10.1, 10.4], "optB88-vdW": [7.0, 7.9, 8.5], "RPBE": [6.2, 7.2, 7.9], "range": [3.5, 2.9, 2.5], "range_without_RPBE": [2.7, 2.2, 1.9]}}, "backward": {"rev-vdW-DF2_zero_point_change_to_the_top_eV": -0.01, "rev-vdW-DF2_prefactor_over_the_top_at_300_°C_per_s": "1.2e+12", "log10_rate_constant_per_s": {"rev-vdW-DF2": [6.3, 7.3, 8.1], "r²SCAN+rVV10": [6.2, 7.2, 7.9], "optB88-vdW": [6.9, 7.8, 8.5], "RPBE": [4.1, 5.5, 6.5], "range": [2.8, 2.3, 2.0], "range_without_RPBE": [0.7, 0.6, 0.6]}}}, "in_rev-vdW-DF2": {"apart": {"Al(C2H5)2*": "Al to 1 Al and 1 Cu", "Al(C2H5)*": "Al to 5 Al and 1 Cu", "C2H5*": "C to 1 Al"}, "along_the_path": {"before": {"eV_against_the_top_on_the_structures_mesh": -0.01, "parting_Al1–C2_Å": 2.18, "bonded": "Al to 2 Al and 1 Cu; C to 1 Al"}, "top": {"eV_against_the_top_on_the_structures_mesh": 0.0, "parting_Al1–C2_Å": 2.47, "bonded": "Al to 2 Al and 1 Cu; C to 1 Al"}, "after": {"eV_against_the_top_on_the_structures_mesh": -0.53, "parting_Al1–C2_Å": 5.93, "bonded": "Al to 5 Al and 1 Cu; C to 1 Al"}}, "at_the_top": {"bonds_to_the_slab_Å": {"Al1–Cu(s)": [2.31], "Al1–Al(s)": [2.77, 2.8], "C2–Al(s)": [2.1]}, "own_bonds_Å": {"Al1–C2": 2.47, "C2–C5": 1.53, "Al1–C9": 1.97, "C9–C12": 1.54}, "bader_charge_e": 0.04, "bader_charges_e": {"Al1": 1.52, "C2": -0.77, "C5": 0.03, "C9": -0.67, "C12": 0.03}, "work_function_eV": {"clean": 4.6, "with_it": 4.08}, "d_band_centre_of_the_bonded_atoms_when_clean_eV": -3.3, "largest_move_of_a_slab_atom_Å": 0.15, "wavenumbers_cm-1": "73i 46 56 64 74 103 106 160 173 209 214 233 277 372 502 576 605 855 898 932 936 981 983 1160 1163 1178 1209 1363 1366 1384 1387 1433 1441 1442 1451 2814 2872 2912 2919 2922 2955 2978 2981 2982 2987", "structure_Å": "Al1 0.00 0.00 1.57; C2 0.84 -2.27 2.03; H3 0.50 -3.33 2.06; H4 0.11 -1.83 2.75; C5 2.26 -2.16 2.58; H6 2.93 -2.86 2.05; H7 2.69 -1.16 2.45; H8 2.31 -2.42 3.65; C9 0.29 0.82 3.34; H10 -0.37 0.30 4.06; H11 1.33 0.60 3.67; C12 0.03 2.33 3.35; H13 0.71 2.86 2.66; H14 0.17 2.76 4.35; H15 -1.00 2.57 3.04; Al(s) 0.91 1.18 -0.80; Cu(s) -1.19 -0.38 -0.38; Al(s) 0.49 -2.20 -0.04"}}, "run_times": ["a search for a fragment's poses with the learned potential PET-MAD (87 atoms): 933 s on 16 vCPUs (Intel Xeon).", "a search for a step's saddles with the learned potential PET-MAD (87 atoms): 982 s on 16 vCPUs (Intel Xeon).", "rev-vdW-DF2 search for a saddle and its ends in our DFT code, with the learned potential PET-MAD choosing the steps, 2 runs (87 atoms): 363 to 1,077 s each on 16 vCPUs (AMD EPYC, Intel Xeon).", "rev-vdW-DF2 relaxation of a slab in our DFT code (72 atoms): 53 s on 16 vCPUs (Intel Xeon).", "rev-vdW-DF2 single point on a slab in our DFT code, with a search for lower electronic states, 3 runs (72 to 87 atoms): 18 to 295 s each on 16 vCPUs (AMD EPYC, Intel Xeon).", "r²SCAN+rVV10 single point on a slab in our DFT code, with a search for lower electronic states, 2 runs (72 to 87 atoms): 193 to 322 s each on 16 vCPUs (Intel Xeon).", "optB88-vdW single point on a slab in our DFT code, with a search for lower electronic states, 2 runs (72 to 87 atoms): 32 to 42 s each on 16 vCPUs (AMD EPYC, Intel Xeon).", "RPBE single point on a slab in our DFT code, with a search for lower electronic states, 2 runs (72 to 87 atoms): 27 to 75 s each on 16 vCPUs (AMD EPYC, Intel Xeon).", "searches for saddles and their ends with a learned potential, and not DFT (87 atoms): 24 s on one shared H100.", "rev-vdW-DF2 force constants of an adsorbate by finite differences in our DFT code, 3 runs (87 atoms): 648 to 1,319 s each on 16 vCPUs (Intel Xeon)."]}